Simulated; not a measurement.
{"defect": "a vacancy of N", "place": "1.2 Å into the amorphous Si₃N₄ from interface 2, amorphous Si₃N₄ over amorphous Al₂O₃", "stack": "amorphous Al₂O₃ on amorphous Si₃N₄", "series": ["the N vacancy in a stack of amorphous Al₂O₃ on amorphous Si₃N₄, by its depth at interface 2, amorphous Si₃N₄ over amorphous Al₂O₃"], "model": "The clean cell has 256 atoms and is 11.0 × 11.0 Å in the plane. It repeats 12 Å of amorphous Si₃N₄ and 11 Å of amorphous Al₂O₃, with no vacuum. The periodic stack has 12 Å of amorphous Si₃N₄ and 11 Å of amorphous Al₂O₃, with two abrupt interfaces and no hydrogen. Both glasses were melted and quenched together, with walls to keep their atoms from mixing, on the learned potential NEP89, and then annealed on the learned potential PET-MAD, while a restraint kept the layers from polarising along the normal. This one was chosen from 8 that r²SCAN relaxed, by their energies, gaps, built-in fields and odd coordinations. r²SCAN aged it by keeping whichever of 280 local disturbances lowered it, and relaxed its atoms and its period at a fixed area. It keeps a mean in-plane compression of 3 GPa, the interfaces' own included. The disorder of so small a cell leaves a built-in field of about 0.4 V/nm in the amorphous Si₃N₄ and 0.8 V/nm in the amorphous Al₂O₃, in r²SCAN. It is one model of many possible local structures. Its offsets depend much on the model, and shouldn't be taken for a real stack's. It puts Al₂O₃'s conduction edge over 1 eV under Si₃N₄'s, where this study's stacks of each on Si imply about 0.3 eV.", "method": "Plane-wave PAW DFT in our DFT code, with waves that fade out about a cutoff of 510 eV and end at 561, the one k-point (¼, ¼, ¼) and 0.01 eV of Gaussian smearing. The meta-GGA r²SCAN and the screened hybrid HSE06 each relaxed all the atoms, at a fixed lattice. The learned potential PET-MAD, which knows no charge, relaxed 102 starts near this site and proposed 28 forms. Rough neutral single points, and then the relaxed states' orbitals, suggested which charges could be stable with the Fermi level between about -1.6 and 4.4 eV on HSE06's scale below. No charge past ±4 was tried, nor past ±2 in a cell that differs from the clean one only by an O atom or an added H. r²SCAN relaxed the likeliest forms, and some that were built by rule, with the charge +3, +2, +1, 0, −1, −2 or −3. In each charge that it held, it also relaxed any new form among the lowest two that another learned potential found from those forms and 32 or more distortions. That search had two rounds, whose starts and forms are counted together, repeats included. The second had more and other distortions, and handed up to twice as many forms to r²SCAN. HSE06 relaxed the lowest of them and further starts, with the charge +1, 0 or −1. Each charge's lowest state was then solved again, in every functional, with a free spin and a search for lower electronic states. A charge counts only if it stays at the defect. Its periodic images are removed by this study's own solution of Komsa and Pasquarello's model, with a Gaussian charge and a fitted dipole between layers of calculated permittivity, lined up at the far atoms. As a check, HSE06 relaxed each state again in a cell of twice the area, without that search. A layer's band edges are calculated apart, in the same functional on a k-mesh, and lined up by the potential at its inner atoms. They are the bulk material's, and lack a thin layer's confinement, though a monolayer's are those of the lone sheet. A crystal's have r²SCAN's shift from spin–orbit coupling, which nothing else has, and a glass's lie in the tails of its bands. No energy has vibrations or temperature.", "known_errors": "Against 10 measured levels of dangling bonds at Si and SiC under SiO₂, HSE06 was 0.58 eV off on average (28% of the gap). That failed our check, as it did no better between like cases than predicting no change. On Si its +1/0 levels were on average 0.31 eV too low (28%), and its 0/−1 levels 0.13 eV too high (12%). On SiC those of a C adatom over a second-layer C, which may not be the measured centre, were 2.01 eV too high (62%). Against 46 measured levels of main-group defects in bulk crystals, placed in the middle of such stacks' channels, HSE06 gave a value for 43, and was 0.13 eV off on average (7% of the gap). That missed our marks, but beat predicting no change between like cases. Against 24 measured levels of transition metals placed likewise, HSE06 was 0.18 eV off on average (13% of the gap). That passed our check. Against 9 measured levels in insulators, which are less surely assigned, HSE06 gave a value for 7, and was 0.54 eV off on average (8% of the insulator's calculated gap), mostly too low. That missed our marks, but beat predicting no change between like cases. Against 36 measured valence offsets at insulators, HSE06 was 0.73 eV off on average (36% of their size), mostly too low. That missed our marks, but beat predicting no change between like cases. HSE06's isotropic hyperfine couplings were a median of 22% from 9 measured ones. That missed our marks, but beat predicting no change between like cases. This stack's HSE06 barrier for electrons from amorphous Si₃N₄ into amorphous Al₂O₃, as a mean over its interfaces, is 1.60 eV (29% of the latter layer's calculated gap) under the difference of their measured barriers on Si, and has the opposite sign, so which side's band edge is the higher is probably wrong here. At the nitride's K centre (a dangling bond on Si with three N behind it), HSE06 had the neutral's spin on that Si, as measured, at 6 of 6 sites, and the measured negative U at 2 of 6 sites (with no value at 1). The mean of its two levels was 1.22 eV too low (27% of the gap). This is no independent check. A 4×4 k-mesh moved r²SCAN's formation energies of seven defects by up to 0.03 eV (about 1%) in a stack on Si that is 12 Å wide, and a Si vacancy's by 0.18 eV (about 5%) in one of 11 Å. The search for forms had one round unless the method says two, and it can miss a lower one, above all in a glass. After one round, a harder search put some charge over 0.1 eV lower in r²SCAN in 18 of 70 random defects, by 0.55 eV on average (19% of those formation energies) and up to 1.3. After two, a third round did so in 8 of 50 others, by 0.47 eV on average (23% of those formation energies) and up to 1.0. A state with fewer than two unpaired electrons had our DFT code's light search for lower electronic states, and its standard one lowered none of 180 such states. In 139 defects, VASP's r²SCAN levels on the same structures differed by 0.02 eV on average (0.8% of the first layer's HSE06 gap).", "notes": ["In HSE06's charge +1 and 0 a neighbouring O has moved into the vacant site and left its own, which makes another defect. So a level between such a charge and another joins two different defects.", "In HSE06 the conduction band of amorphous Al₂O₃ reaches into the gap of amorphous Si₃N₄, to 3.30 eV, so a level or a Fermi level over that lies in that band."], "conventions": "Edges, levels and orbitals count from each functional's own valence edge of amorphous Si₃N₄, where that layer comes nearest to the defect. A formation energy has the Fermi level there, and exchanges atoms with N₂ molecules. Atoms keep their numbers in the clean stack. The near atoms' places count from the defect's centre, with z across the layers. Each is at its periodic image nearest that, so a bond may cross the cell's edge. An IAO charge is an atom's charge in our DFT code's intrinsic atomic orbitals. A distortion includes any shift of whole layers against each other, which so small a cell can exaggerate.", "the_site_in_the_clean_stack_in_HSE06": {"atoms": [{"atom": "N61", "bonds_angstrom": ["Si 1.686", "Si 1.710", "Si 1.710"], "bond_angles_degrees": [104.7, 121.2, 123.6], "iao_charge": -1.12}], "distances_between_its_neighbours_angstrom": [2.71, 2.96, 2.99]}, "band_edges_eV": {"HSE06": {"amorphous Si₃N₄": {"valence": 0.0, "conduction": 4.44}, "amorphous Al₂O₃": {"valence": -2.14, "conduction": 3.3}}, "HISS": {"amorphous Si₃N₄": {"valence": 0.0, "conduction": 5.27}, "amorphous Al₂O₃": {"valence": -2.34, "conduction": 4.16}}, "TASK": {"amorphous Si₃N₄": {"valence": 0.0, "conduction": 4.51}, "amorphous Al₂O₃": {"valence": -2.09, "conduction": 4.03}}, "r²SCAN": {"amorphous Si₃N₄": {"valence": 0.0, "conduction": 3.55}, "amorphous Al₂O₃": {"valence": -1.92, "conduction": 2.46}}}, "lowest held charges as the Fermi level rises through the gap of amorphous Si₃N₄": {"HSE06": ["+1", "−1"], "HISS": ["+1", "−1"], "TASK": ["+1", "−1"], "r²SCAN": ["+1", "−1"]}, "charge_transition_levels": [{"charges": "+1/0", "eV": {"HSE06": 2.46, "HISS": 3.0, "TASK": 2.12, "r²SCAN": 1.78}, "against amorphous Si₃N₄": {"in the gap": ["HSE06", "HISS", "TASK", "r²SCAN"]}, "in_HSE06": {"both_charges_can_be_the_lowest": false, "mass_weighted_distortion_angstrom_root_u": 2.7, "note": "The two charges differ in their bonds, so the distortion and any relaxation energy include that rebonding, which may have a barrier.", "from the edges of amorphous Si₃N₄, eV": {"over_valence": 2.46, "under_conduction": 1.99}, "from the edges of amorphous Al₂O₃, eV": {"over_valence": 4.59, "under_conduction": 0.84}, "at the fixed atoms of charge 0": {"vertical_level_eV": 0.87, "relaxation_energy_eV": 1.59}, "eV in a cell of twice the area": 2.46}}, {"charges": "+1/−1", "eV": {"HSE06": 2.31, "HISS": 2.83, "TASK": 1.95, "r²SCAN": 1.68}, "against amorphous Si₃N₄": {"in the gap": ["HSE06", "HISS", "TASK", "r²SCAN"]}, "in_HSE06": {"both_charges_can_be_the_lowest": true, "mass_weighted_distortion_angstrom_root_u": 12.3, "note": "The two charges differ in their bonds, so the distortion and any relaxation energy include that rebonding, which may have a barrier.", "from the edges of amorphous Si₃N₄, eV": {"over_valence": 2.31, "under_conduction": 2.14}, "from the edges of amorphous Al₂O₃, eV": {"over_valence": 4.44, "under_conduction": 0.99}, "eV in a cell of twice the area": 2.24}}, {"charges": "0/−1", "eV": {"HSE06": 2.16, "HISS": 2.67, "TASK": 1.79, "r²SCAN": 1.57}, "against amorphous Si₃N₄": {"in the gap": ["HSE06", "HISS", "TASK", "r²SCAN"]}, "in_HSE06": {"both_charges_can_be_the_lowest": false, "mass_weighted_distortion_angstrom_root_u": 12.0, "note": "The two charges differ in their bonds, so the distortion and any relaxation energy include that rebonding, which may have a barrier.", "from the edges of amorphous Si₃N₄, eV": {"over_valence": 2.16, "under_conduction": 2.29}, "from the edges of amorphous Al₂O₃, eV": {"over_valence": 4.29, "under_conduction": 1.14}, "at the fixed atoms of charge 0": {"vertical_level_eV": 3.8, "relaxation_energy_eV": 1.65}, "at the fixed atoms of charge −1": {"vertical_level_eV": 0.8, "relaxation_energy_eV": 1.36}, "eV in a cell of twice the area": 2.01}}], "U = E(q+1) + E(q−1) − 2E(q), in eV, by q": {"0": {"HSE06": -0.3, "HISS": -0.33, "TASK": -0.33, "r²SCAN": -0.21}}, "charge_states": [{"charge": "+1", "formation_energy_eV": {"HSE06": 2.33, "HISS": 2.34, "r²SCAN": 3.14}, "in_HSE06": {"net_spin_moment_mu_B": 0, "atoms": [{"atom": "Si54", "bonds_angstrom": {"O193": 1.61, "O250": 1.648, "O206": 1.78, "Si2": 2.621}, "bond_angles_degrees": [91.8, 93.7, 100.6, 102.9, 112.7, 153.3], "iao_charge": 1.32, "iao_charge_in_the_clean_stack": 1.73}, {"atom": "Si50", "bonds_angstrom": {"N75": 1.687, "N103": 1.694, "N80": 1.735, "O206": 1.736}, "bond_angles_degrees": [104.7, 105.1, 107.2, 112.2, 112.7, 114.1], "iao_charge": 1.54, "iao_charge_in_the_clean_stack": 1.49}, {"atom": "Si24", "bonds_angstrom": {"O212": 1.636, "N90": 1.687, "N122": 1.705, "O206": 1.757}, "bond_angles_degrees": [95.2, 107.6, 108.7, 111.0, 114.6, 119.0], "iao_charge": 1.6, "iao_charge_in_the_clean_stack": 1.56}, {"atom": "Si2", "bonds_angstrom": {"O201": 1.678, "N75": 1.718, "N58": 1.793, "Si54": 2.621}, "bond_angles_degrees": [92.4, 99.7, 104.3, 109.6, 110.2, 138.8], "iao_charge": 1.26, "iao_charge_in_the_clean_stack": 1.65}, {"atom": "O206", "bonds_angstrom": {"Si50": 1.736, "Si24": 1.757, "Si54": 1.78}, "bond_angles_degrees": [105.1, 120.8, 125.3], "iao_charge": -0.8, "iao_charge_in_the_clean_stack": -0.86}], "distances_across_the_defect_angstrom": {"Si50–Si24": 2.77, "Si54–Si50": 3.06, "Si54–Si24": 3.14}, "new_bonds_angstrom": {"Si2–Si54": 2.62, "Si24–O206": 1.76, "Si28–N63": 2.13, "Si50–O206": 1.74}, "broken_bonds_angstrom": {"Si2–O206": 3.21}, "largest_move_of_a_host_atom_angstrom": {"within 5 Å": 2.61, "beyond": 0.24}, "localised_orbitals": [{"eV": 3.42, "spin": "both", "filling": 0.0, "share_on_the_near_atoms": 0.66, "largest_shares": {"Si54": 0.29, "Si2": 0.21, "O250": 0.07, "Al162": 0.04}}], "included_correction_for_periodic_images_eV": 0.12, "near_atoms_angstrom": {"O206": [0.01, -0.06, -0.01], "Si24": [1.1, 1.3, 0.2], "Si54": [-1.43, -0.06, -1.05], "Si50": [1.01, -1.47, 0.14], "O212": [1.58, 1.36, -1.36], "O250": [-2.11, 1.38, -0.64], "N90": [0.23, 2.6, 0.84], "N103": [2.32, -1.17, -0.9], "N80": [1.49, -1.52, 1.81], "N75": [0.09, -2.79, -0.36], "O193": [-1.08, 0.13, -2.61], "N122": [2.48, 0.97, 1.15], "Si2": [-1.41, -2.68, -1.2], "Si9": [2.93, -0.54, 2.0], "N101": [-1.86, -1.05, 2.95], "Al175": [3.09, 0.32, -1.97], "Al169": [-0.2, 3.87, -0.43], "O201": [-1.16, -2.87, -2.85], "N58": [-2.45, -4.07, -0.75]}}, "change of HSE06's formation energy in a cell of twice the area, eV": 0.01, "higher_forms_without_the_electronic_search": {"r²SCAN": [{"eV_higher": 0.14, "net_spin_moment_mu_B": 0, "new_bonds_angstrom": {"Si24–Si50": 2.38, "Si28–N63": 2.1, "Si54–O211": 1.71, "N122–Al175": 2.17}, "broken_bonds_angstrom": {"Al140–O211": 2.66, "Al175–O196": 3.15}}, {"eV_higher": 0.28, "net_spin_moment_mu_B": 0, "new_bonds_angstrom": {"Si24–O250": 1.74, "Si28–N63": 2.15, "Si50–O250": 1.75}, "broken_bonds_angstrom": {"Si53–O250": 4.01}}, {"eV_higher": 0.68, "net_spin_moment_mu_B": 0, "new_bonds_angstrom": {"Si28–N63": 2.2}}, {"eV_higher": 0.75, "net_spin_moment_mu_B": 0, "new_bonds_angstrom": {"Si24–O250": 1.63, "Si50–O250": 1.64, "Si54–O211": 1.79}, "broken_bonds_angstrom": {"Si53–O250": 4.17, "Si54–O250": 2.74, "Al140–O211": 2.67}}, {"eV_higher": 0.96, "net_spin_moment_mu_B": 0, "new_bonds_angstrom": {"Si50–O212": 1.62, "Si54–O211": 1.74}, "broken_bonds_angstrom": {"Al140–O211": 2.71, "Al152–O212": 3.83, "Al175–O212": 3.63}}]}}, {"charge": "0", "formation_energy_eV": {"HSE06": 4.78, "HISS": 5.34, "r²SCAN": 4.92}, "in_HSE06": {"net_spin_moment_mu_B": 1, "atoms": [{"atom": "Si54", "bonds_angstrom": {"O193": 1.647, "O250": 1.697, "O206": 2.011, "Al162": 2.722}, "bond_angles_degrees": [89.3, 91.6, 99.5, 102.3, 108.4, 148.7], "iao_charge": 1.09, "iao_charge_in_the_clean_stack": 1.73}, {"atom": "Si50", "bonds_angstrom": {"N75": 1.69, "N103": 1.706, "O206": 1.709, "N80": 1.757}, "bond_angles_degrees": [105.2, 106.7, 109.7, 110.7, 111.3, 112.9], "iao_charge": 1.54, "iao_charge_in_the_clean_stack": 1.49}, {"atom": "Si24", "bonds_angstrom": {"O212": 1.642, "N90": 1.695, "O206": 1.724, "N122": 1.726}, "bond_angles_degrees": [97.6, 105.0, 108.6, 110.9, 116.2, 118.4], "iao_charge": 1.61, "iao_charge_in_the_clean_stack": 1.56}, {"atom": "Si2", "bonds_angstrom": {"O201": 1.712, "N75": 1.729, "N58": 1.806}, "bond_angles_degrees": [103.0, 108.6, 111.0], "iao_charge": 1.14, "iao_charge_in_the_clean_stack": 1.65}, {"atom": "O206", "bonds_angstrom": {"Si50": 1.709, "Si24": 1.724, "Si54": 2.011}, "bond_angles_degrees": [104.7, 122.7, 125.5], "iao_charge": -0.81, "iao_charge_in_the_clean_stack": -0.86}], "distances_across_the_defect_angstrom": {"Si50–Si24": 2.72, "Si54–Si50": 3.27, "Si54–Si24": 3.32}, "new_bonds_angstrom": {"Si24–O206": 1.72, "Si50–O206": 1.71, "Si54–Al162": 2.72}, "broken_bonds_angstrom": {"Si2–O206": 3.19}, "largest_move_of_a_host_atom_angstrom": {"within 5 Å": 2.58, "beyond": 0.22}, "hirshfeld_spins": {"Si54": 0.29, "Si2": 0.22, "Al162": 0.13, "O250": 0.07}, "hyperfine_couplings_MHz": [{"atom": "Si2", "isotope": "Si-29", "isotropic": -615.6, "principal_values": [-673.9, -587.1, -585.8]}, {"atom": "Si54", "isotope": "Si-29", "isotropic": -395.0, "principal_values": [-460.8, -369.8, -354.5]}, {"atom": "Al162", "isotope": "Al-27", "isotropic": 111.1, "principal_values": [99.0, 99.3, 134.9]}, {"atom": "O250", "isotope": "O-17", "isotropic": -66.4, "principal_values": [-87.6, -56.5, -55.2]}], "localised_orbitals": [{"eV": 1.44, "spin": "up", "filling": 1.0, "share_on_the_near_atoms": 0.65, "largest_shares": {"Si54": 0.27, "Si2": 0.22, "Al162": 0.11, "O250": 0.07}}, {"eV": 3.52, "spin": "down", "filling": 0.0, "share_on_the_near_atoms": 0.64, "largest_shares": {"Si54": 0.28, "Si2": 0.22, "Al162": 0.1, "O250": 0.06}}], "included_correction_for_periodic_images_eV": 0.0, "near_atoms_angstrom": {"O206": [-0.01, -0.08, -0.02], "Si24": [1.05, 1.26, 0.21], "Si50": [0.99, -1.46, 0.1], "Si54": [-1.7, -0.05, -1.1], "O212": [1.61, 1.35, -1.33], "O250": [-2.01, 1.57, -0.69], "N90": [0.22, 2.59, 0.85], "N103": [2.34, -1.17, -0.9], "N80": [1.47, -1.53, 1.79], "N75": [0.13, -2.83, -0.4], "O193": [-1.13, 0.17, -2.63], "N122": [2.45, 0.96, 1.17], "Si2": [-1.37, -2.69, -1.24], "Si9": [2.91, -0.55, 1.99], "N101": [-1.86, -1.05, 2.96], "Al175": [3.13, 0.3, -1.95], "Al169": [-0.23, 3.83, -0.43], "O201": [-1.16, -2.93, -2.92], "Al162": [-4.39, -0.48, -1.24], "N58": [-2.43, -4.08, -0.76]}}, "change of HSE06's formation energy in a cell of twice the area, eV": 0.01, "higher_forms_without_the_electronic_search": {"HSE06": [{"eV_higher": 0.07, "net_spin_moment_mu_B": 1}], "r²SCAN": [{"eV_higher": 0.37, "net_spin_moment_mu_B": 1, "new_bonds_angstrom": {"Si24–Al152": 2.73, "Si50–O212": 1.73, "Si54–O212": 1.7}, "broken_bonds_angstrom": {"Al152–O212": 3.83, "Al175–O212": 3.66}}]}}, {"charge": "−1", "formation_energy_eV": {"HSE06": 6.94, "HISS": 8.01, "r²SCAN": 6.49}, "in_HSE06": {"net_spin_moment_mu_B": 0, "atoms": [{"atom": "Si54", "bonds_angstrom": {"O193": 1.65, "O250": 1.66, "O206": 1.825, "Si24": 2.446}, "bond_angles_degrees": [91.2, 96.2, 105.9, 118.0, 119.1, 121.0], "iao_charge": 1.12, "iao_charge_in_the_clean_stack": 1.73}, {"atom": "Si50", "bonds_angstrom": {"N103": 1.725, "N75": 1.763, "N80": 1.775, "Si24": 2.334}, "bond_angles_degrees": [90.9, 100.4, 103.8, 108.9, 113.1, 138.2], "iao_charge": 1.06, "iao_charge_in_the_clean_stack": 1.49}, {"atom": "Si24", "bonds_angstrom": {"O212": 1.713, "N90": 1.786, "N122": 1.908, "Si50": 2.334, "Si54": 2.446}, "iao_charge": 1.02, "iao_charge_in_the_clean_stack": 1.56}, {"atom": "Al162", "bonds_angstrom": {"O247": 1.783, "O211": 1.814, "N73": 1.833, "O206": 1.958}, "bond_angles_degrees": [89.2, 104.9, 109.2, 111.2, 111.8, 124.6], "iao_charge": 1.25, "iao_charge_in_the_clean_stack": 1.26}, {"atom": "O194", "bonds_angstrom": {"Si27": 1.737, "Al175": 1.838, "Al136": 1.944}, "bond_angles_degrees": [86.4, 95.3, 128.7], "iao_charge": -0.87, "iao_charge_in_the_clean_stack": -0.84}], "distances_across_the_defect_angstrom": {"Si50–Si24": 2.33, "Si54–Si24": 2.45, "Si54–Si50": 3.17}, "new_bonds_angstrom": {"Si24–Si50": 2.33, "Si24–Si54": 2.45, "Al162–O206": 1.96}, "broken_bonds_angstrom": {"Al162–O194": 2.6}, "largest_move_of_a_host_atom_angstrom": {"within 5 Å": 0.63, "beyond": 0.2}, "localised_orbitals": [{"eV": 1.33, "spin": "both", "filling": 1.0, "share_on_the_near_atoms": 0.89, "largest_shares": {"Si54": 0.24, "Si50": 0.16, "Si24": 0.16, "N80": 0.06}}], "included_correction_for_periodic_images_eV": 0.1, "near_atoms_angstrom": {"Si24": [0.86, 1.01, 0.13], "Si50": [1.01, -1.32, 0.21], "Si54": [-1.18, 0.55, -1.14], "O206": [-2.0, -1.07, -0.94], "O212": [1.65, 1.23, -1.38], "N90": [0.2, 2.49, 0.87], "N75": [0.06, -2.71, -0.3], "N103": [2.33, -1.3, -0.9], "N80": [1.51, -1.55, 1.89], "N122": [2.46, 0.94, 1.16], "O193": [-1.14, 0.36, -2.78], "O250": [-2.52, 1.47, -0.82], "Si2": [-1.4, -2.66, -1.18], "Si9": [2.92, -0.54, 1.99], "N101": [-1.83, -1.1, 2.96], "Al175": [3.12, 0.24, -1.91], "Al169": [-0.21, 3.8, -0.36], "Al162": [-3.87, -0.52, -1.14], "Si27": [3.84, -1.82, -0.43], "N73": [-4.39, -0.01, 0.54], "O211": [-4.1, 0.47, -2.64], "O194": [4.59, -0.82, -1.63], "O247": [-4.3, -2.22, -1.48], "Al136": [5.08, -2.48, -2.53]}}, "change of HSE06's formation energy in a cell of twice the area, eV": -0.13, "higher_forms_without_the_electronic_search": {"r²SCAN": [{"eV_higher": 0.06, "net_spin_moment_mu_B": 0, "new_bonds_angstrom": {"Si24–Si50": 2.33, "Si24–Si54": 2.41}}, {"eV_higher": 0.38, "net_spin_moment_mu_B": 0, "new_bonds_angstrom": {"Si24–O206": 1.65, "Si50–O206": 1.65, "Si54–Al162": 2.37}, "broken_bonds_angstrom": {"Si2–O206": 3.23, "Si54–O206": 2.57}}, {"eV_higher": 0.53, "net_spin_moment_mu_B": 0, "new_bonds_angstrom": {"Si24–Si50": 2.37, "Si54–Al162": 2.34}}]}}], "to_add_to_HSE06's_formation_energies_eV": {"with N from amorphous Si₃N₄ that is in equilibrium with the element Si": -1.57}, "charges_tried_and_not_held": {"r²SCAN": {"+3": "a hole lay in the stack's own filled states, wholly or in part", "+2": "the charge or a change of bonds went elsewhere in the stack", "−2": "the charge or a change of bonds went elsewhere in the stack", "−3": "the charge or a change of bonds went elsewhere in the stack"}}, "agreement_of_the_functionals": {"formation_energies_of_one_sign": "3 of 3"}, "run_times": ["r²SCAN relaxation in our DFT code (256 atoms): 40 s on 16 vCPUs (AMD EPYC).", "search of the defect's forms with the learned potential PET-MAD, 2 runs (255 atoms): 265 to 605 s each on 16 vCPUs (AMD EPYC).", "r²SCAN single point with a search for lower states in our DFT code (256 atoms): 75 s on 16 vCPUs (AMD EPYC).", "r²SCAN rough single points on the proposed forms in our DFT code, 7 runs (255 atoms): 61 to 167 s each on 16 vCPUs (AMD EPYC, AMD EPYC 9755, Intel Xeon, Intel Xeon 6975P-C, Intel Xeon Platinum 8259CL).", "r²SCAN relaxation in our DFT code, 36 runs (255 to 256 atoms): 10 to 23 s each on one H100.", "relaxations with a learned potential, and not DFT, 6 runs (255 atoms): 10 to 22 s each on one shared H100.", "r²SCAN single point with a search for lower states in our DFT code, 6 runs (255 atoms): 10 to 13 s each on one H100.", "HSE06 relaxation in our DFT code (256 atoms): 243 s on 16 vCPUs (AMD EPYC).", "HSE06 single point with a search for lower states in our DFT code (256 atoms): 25 s on one H200.", "HSE06 relaxation in our DFT code, 8 runs (255 to 511 atoms): 13 to 63 s each on one H100.", "HSE06 single point with a search for lower states in our DFT code, 7 runs (255 atoms): 25 to 69 s each on one H100.", "HISS single point with a search for lower states in our DFT code, 3 runs (255 atoms): 39 to 42 s each on one H100.", "HISS single point with a search for lower states in our DFT code (256 atoms): 45 s on one H200.", "TASK single point with a search for lower states in our DFT code, 3 runs (255 atoms): 10 to 12 s each on one H100.", "TASK single point with a search for lower states in our DFT code (256 atoms): 76 s on 16 vCPUs (AMD EPYC).", "HSE06 relaxation in our DFT code (512 atoms): 19 s on one H200."]}